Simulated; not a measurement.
{"formula": "YbFe6Ga6", "space_group": "Immm", "property": "plasma frequency and Fermi velocity", "method": {"name": "r²SCAN", "program": "The DFT code and BoltzTraP2 26.3.1", "known_error": "In our tests on 28 metals, its plasma frequencies missed the measured ones by 13% in the median and were mostly too high, most of all in the magnets Fe and FeSn, at 1.7 and 2.6 times the measured."}, "notes": ["BoltzTraP2 interpolated the bands from 12189 irreducible k-points. The sums over the Fermi surface are at 300 K, without spin–orbit coupling. The plasma frequency is Drude's, unscreened. All electrons are taken to have one mean free path λ, which isn't calculated. Correlations that make electrons heavier are left out.", "These are the figures of the magnetic order that is given, and can change much with that order.", "The remaining notes are on the crystal's structure and ground state.", "r²SCAN binds trivalent Yb too weakly, by about 0.6 eV for each Yb atom beyond its usual error, and divalent YbCl₂ by 0.4, in our tests against measurement. It also puts Yb's filled 4f levels too high, which narrows the gap of a compound of divalent Yb or closes it. r²SCAN puts the magnetic metals Cr, Fe and Co too low in energy beside many of their compounds, so one that has been made can seem unstable, most of all where that element is among its competing phases.", "r²SCAN can give a metal moments that are too large, or that the real one lacks, and can choose the wrong order."], "caution": "The crystal's structure or ground state is in some doubt; see the notes after the results.", "values": {"plasma_frequency_eV": 2.72, "rms_fermi_velocity_1e5_m_per_s": 2.95, "resistivity_times_mean_free_path_1e-16_ohm_m2": 21.8, "lowest_plasma_frequency_eV": 2.38, "highest_plasma_frequency_eV": 3.24, "resistivity_times_mean_free_path_along_best_axis_1e-16_ohm_m2": 17.3, "resistivity_times_mean_free_path_along_worst_axis_1e-16_ohm_m2": 25.3, "spin_polarisation_of_current_percent": 49}, "structure": {"cell": {"a": 4.995, "b": 8.524, "c": 8.593}, "sites": [["Yb", "2a", 0, 0, 0], ["Fe", "4h", 0, 0.2559, 0.5], ["Fe", "8k", 0.25, 0.25, 0.25], ["Ga", "4g", 0, 0.3299, 0], ["Ga", "4i", 0, 0, 0.3436], ["Ga", "4j", 0.5, 0, 0.1831]], "relaxed_in": "r²SCAN", "starting_structure": "a calculated one from the Materials Project"}, "ground_state": {"method": "r²SCAN", "program": "dft", "energy_above_hull_meV_per_atom": 3, "magnetic_order": "ferromagnetic"}, "notes_on_the_results": {"notes": ["The plasma frequency is 3.24 eV along b, 2.44 along a and 2.38 along c, with a root mean square of 2.72.", "The resistivity times λ is 17.3 × 10⁻¹⁶ Ω m² along b, 25.1 along a and 25.3 along c, with a harmonic mean of 21.8.", "The mean plasma frequency is 2.35 eV for the majority spin and 1.37 eV for the minority spin, which add in squares. In these sums the two spins have 0.29 and 0.16 states per eV and atom, with root-mean-square velocities of 3.20 and 2.47 × 10⁵ m/s. With one relaxation time, the current's spin polarisation is 49%, in favour of the majority spin.", "The remaining notes are on the crystal's structure and ground state.", "Spin–orbit coupling takes the ground state's density of states at the Fermi level from 0.50 to 0.83 per eV per atom. So large a change may come from a sharp peak, and is then unreliable."]}, "run_times": {"this_property": ["r²SCAN single point with band energies, 51 runs (13 atoms, 576 k-points, spin-polarised): from 2.5 min (bands at 436 k-points) to 4.4 min (bands at 435 k-points) on 16 vCPUs (AMD EPYC), summing to 2.8 h.", "BoltzTraP2, band interpolation and Boltzmann transport, 4 runs (13 atoms): from 7 s (27 bands, 72 irreducible k-points) to 20 s (28 bands, 1,245 irreducible k-points) on 4 vCPUs (Intel Xeon), summing to 46 s.", "BoltzTraP2, band interpolation and Boltzmann transport, 2 runs (13 atoms, 28 bands): 1.9 min (4,508 irreducible k-points) and 9.8 min (12,189 irreducible k-points) on 32 vCPUs (Intel Xeon).", "Together these used 51 vCPU-hours."]}}